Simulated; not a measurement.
{"formula": "BaHf(BO3)2", "space_group": "R-3c", "property": "band gap", "method": {"name": "HSE06, without phonons or spin–orbit coupling, but for the values that name the coupling", "program": "dft"}, "notes": ["The change that spin–orbit coupling makes to the gap is from HSE06 made self-consistent with it."], "structure": {"cell": {"a": 5.155, "c": 33.951}, "sites": [["Ba", "6a", 0, 0, 0.25], ["Hf", "6b", 0, 0, 0], ["B", "12c", 0, 0, 0.1312], ["O", "36f", 0.0334, 0.4594, 0.2971]], "relaxed_in": "r²SCAN", "starting_structure": "a measured one from the Crystallography Open Database"}, "values": {"band_gap_eV": 6.59, "gap_type": "direct", "valence_top_at": "Γ", "conduction_bottom_at": "Γ", "least_direct_gap_eV": 6.59, "band_gap_with_spin_orbit_eV": 6.58, "least_direct_gap_with_spin_orbit_eV": 6.58}, "ground_state": {"method": "r²SCAN", "program": "dft", "energy_above_hull_meV_per_atom": 0, "band_gap_eV": 5.4, "band_gap_with_spin_orbit_eV": 5.38, "magnetic_order": "none"}, "notes_on_the_results": {"notes": ["The remaining notes are on the crystal's structure and ground state.", "The crystal's relaxation began in space group R3c with 20 atoms in the primitive cell, and ended within 0.03 Å of the higher symmetry of space group R-3c."], "on_the_method": {"known_error": "In our tests on 19 crystals other than halides to which it gave over 6 eV, HSE06 missed the measured gap, mostly an edge of absorption, by 0.65 eV on average, and was usually too narrow."}}, "run_times": {"this_property": ["HSE06 single point with band energies (20 atoms, 25 k-points, bands at 1 k-point): 54 s on 16 vCPUs (AMD EPYC).", "HSE06 single point (20 atoms, 16 k-points): 42 s on 16 vCPUs (Intel Xeon).", "HSE06+SOC single point (20 atoms, 16 k-points): 3.0 min on 16 vCPUs (AMD EPYC).", "Together these used 74 vCPU-minutes."]}}